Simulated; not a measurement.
{"molecule": "Ta(OEt)2", "what": "The cross section and rate for the ionisation of diethoxotantalum by electrons, with its polarisability, in the gas", "formula": "C4H10O2Ta", "ligands": {"OEt": "ethoxo"}, "about": "Each species is calculated as one molecule in vacuum, in its lowest form found. Molecules are chosen to fill series, and some have never been made.", "series": ["The ions of M(OEt)2, in the gas", "The ions of TaX2, in the gas", "The ions of TaCl₂₋ₙ(OEt)ₙ, in the gas", "The ions of Ta(OEt)ₙ, in the gas"], "method": {"structure": "The lowest form found of the neutral, a doublet, from starts that the learned potential OrbMol-v2 proposed. It was relaxed in ωB97X-D3(BJ), in PySCF.", "cross_section": "The binary-encounter-Bethe (BEB) model of Kim and Rudd (Phys. Rev. A 50, 3954), a formula with no fitted constant, on the binding and kinetic energies of Hartree–Fock orbitals from PySCF 2.15.1. Those are in def2-TZVP. The level with the largest share (100%) of the orbital that ωB97X-D3(BJ)'s ion lacks is moved to ωB97M-V's vertical ionisation energy, as is any that lies above that, and the others keep Hartree–Fock's energies, which are often too deep. The rates depend strongly on those levels, so they're rougher than the peak. It's the total over all the ions that a collision gives, but leaves out excitation followed by autoionisation. Orbitals of like energies are listed together. Atoms beyond Ne have that basis uncontracted, and SBKJC core potentials, after Huo and Kim (Chem. Phys. Lett. 319, 576). Ionisation from those cores is left out.", "on_G₀W₀'s_levels": "The same sum, on ωB97X-D3(BJ)'s orbitals in that basis, with their binding energies from PySCF's G₀W₀ (density-fitted, by analytic continuation), and with no level moved. Each estimates a band of the photoelectron spectrum, without spin–orbit coupling, though beyond about 20 eV a real band often breaks up into satellites. Levels that DFT puts deeper than 40 eV only keep DFT's energies, and are marked so. A level's make-up is Löwdin's, in the free atoms' orbitals. Each spin has levels of its own, which only roughly stand for the ion's multiplets.", "dipole_and_polarisability": "ωB97M-V without its VV10 term, in PySCF, with all electrons in x2c-TZVPPall and diffuse functions. The polarisability is the electronic part alone, from the dipole in small static fields."}, "checks_against_measurements": ["On 1 measured peak cross section of a transition metal's compound, BEB on Hartree–Fock's levels is off by 0.30 Å² (2.0%), but that is too few to judge. BEB on G₀W₀'s levels is off by 9.7%.", "The rates, and the cross sections away from the peak, aren't checked.", "On 23 measured first photoelectron bands of transition metals' compounds (mostly closed shells), G₀W₀ is off by a mean of 0.25 eV (2.6%) and at most 0.7 eV, which passes the limit of 5% that was set beforehand. Their deeper levels aren't checked.", "On 16 measured polarisabilities (of hydrides, halides, three metallocenes and OsO4), ωB97M-V is off by a mean of 0.31 Å³ (3.6%), which passes the limit of 6% that was set beforehand, as do its trends. It had no case like this one, so this counts as unchecked."], "doubts": ["Some of these results are doubtful; see the notes after them."], "vertical_ionisation_energy_eV": {"ωB97M-V": 6.85, "PBE0-D3(BJ)": 6.48, "r²SCAN-D4": 6.54, "B2GP-PLYP-D3(BJ)": 6.62, "CCSD(T)": 6.72}, "Hartree–Fock_orbitals_[binding_eV,kinetic_eV,electrons]": [[6.3, 16.8, 1, "moved to the ionisation energy"], [7.5, 19.9, 1], [9.1, 41.3, 1], [11.9, 50.2, 4], [12.5, 41.4, 2], [12.6, 47.2, 2], [14.4, 35.1, 6], [14.5, 30.0, 2], [15.8, 48.4, 2], [16.1, 40.6, 2], [17.1, 42.6, 2], [17.6, 30.2, 4], [18.3, 43.5, 2], [22.5, 40.9, 2], [23.1, 40.8, 2], [27.3, 40.6, 4], [35.4, 71.5, 2], [36.4, 70.7, 2], [48.1, 47.3, 2], [50.2, 46.2, 4], [88.4, 36.0, 2], [306.1, 436.0, 8], [559.2, 794.4, 4]], "BEB_cross_section_Å²": {"8 eV": 0.365, "10 eV": 1.24, "12 eV": 2.06, "15 eV": 3.82, "20 eV": 7.57, "30 eV": 13.1, "50 eV": 17.7, "70 eV": 18.8, "100 eV": 18.3, "200 eV": 14.7, "500 eV": 8.74, "1000 eV": 5.33}, "its_peak": {"eV": 75, "Å²": 18.8}, "BEB_rate_coefficient_for_Maxwellian_electrons_m³_per_s": {"kT = 2 eV": {"value": 1.3e-15, "with_the_methods'_highest_and_lowest_ionisation_energies": [1.3e-15, 1.6e-15]}, "kT = 3 eV": {"value": 6.8e-15, "with_the_methods'_highest_and_lowest_ionisation_energies": [6.8e-15, 7.5e-15]}, "kT = 5 eV": {"value": 3.2e-14, "with_the_methods'_highest_and_lowest_ionisation_energies": [3.2e-14, 3.4e-14]}, "kT = 10 eV": {"value": 1.4e-13, "with_the_methods'_highest_and_lowest_ionisation_energies": [1.4e-13, 1.4e-13]}}, "on_G₀W₀'s_levels": {"G₀W₀_levels_[binding_eV,kinetic_eV,electrons,make-up]": [[6.5, 18.4, 1, "67% Ta 6s, 32% Ta 5d"], [7.0, 39.7, 1, "98% Ta 5d"], [7.2, 19.8, 1, "66% Ta 6s, 33% Ta 5d"], [10.7, 53.8, 4, "66% O 2p"], [11.4, 49.3, 2, "46% O 2p, 28% C 2p"], [11.5, 43.5, 2, "38% O 2p, 27% H 1s"], [13.5, 35.6, 6, "44% C 2p, 32% H 1s"], [13.8, 30.8, 2, "54% C 2p, 37% H 1s"], [14.4, 48.0, 2, "44% C 2p, 40% O 2p"], [14.7, 39.4, 2, "56% C 2p, 26% O 2p"], [15.6, 43.0, 2, "39% C 2p, 36% O 2p"], [16.3, 29.4, 4, "56% C 2p, 23% H 1s"], [16.8, 43.8, 2, "36% O 2p, 35% C 2p"], [20.3, 42.2, 2, "31% H 1s, 31% C 2s"], [20.7, 42.5, 2, "30% C 2s, 27% H 1s"], [24.0, 42.2, 4, "50% C 2s, 26% H 1s"], [30.1, 71.3, 2, "63% O 2s"], [30.7, 70.8, 2, "62% O 2s"], [44.2, 47.2, 2, "100% Ta 5p", "DFT's"], [45.2, 46.3, 4, "97% Ta 5p", "DFT's"], [79.3, 36.5, 2, "98% Ta 5s", "DFT's"], [280.2, 435.5, 8, "99% C 1s", "DFT's"], [523.1, 793.8, 4, "100% O 1s", "DFT's"]], "BEB_cross_section_Å²": {"8 eV": 0.701, "10 eV": 1.84, "12 eV": 3.05, "15 eV": 5.4, "20 eV": 9.93, "30 eV": 16.1, "50 eV": 20.9, "70 eV": 21.8, "100 eV": 21.1, "200 eV": 16.7, "500 eV": 9.84, "1000 eV": 5.97}, "its_peak": {"eV": 71, "Å²": 21.8}, "BEB_rate_coefficient_for_Maxwellian_electrons_m³_per_s": {"kT = 2 eV": 2.1e-15, "kT = 3 eV": 9.8e-15, "kT = 5 eV": 4.3e-14, "kT = 10 eV": 1.8e-13}, "agreement": "Its first level, at 6.47 eV, is 5% below ωB97M-V's vertical ionisation energy without its spin–orbit shift. Its peak is 16% above that on Hartree–Fock's levels, and its rate at kT = 3 eV is 44% above theirs."}, "in_ωB97M-V": {"dipole_moment_D": 0.73, "mean_polarisability_Å³": 18.5}, "atoms_in_ωB97X-D3(BJ)_Å": "Ta 0.000 0.000 0.000; C 1.388 -3.381 -1.622; C 2.000 -2.532 -0.520; O 1.195 -1.416 -0.232; H 0.393 -3.746 -1.322; H 1.275 -2.793 -2.546; H 2.029 -4.251 -1.838; H 3.000 -2.171 -0.816; H 2.120 -3.122 0.405; C -3.392 1.902 -0.945; C -2.336 2.284 0.079; O -1.290 1.345 0.106; H -3.823 0.917 -0.707; H -4.204 2.646 -0.955; H -2.952 1.852 -1.954; H -2.777 2.343 1.089; H -1.908 3.275 -0.154", "notes_on_the_results": {"doubts": ["The methods disagree on the spin of Ta(OEt)2: the quartet is lower in PBE0-D3(BJ), by up to 0.06 eV. The relaxed Ta(OEt)2 is taken as the doublet in every method."]}, "run_times": ["ωB97X-D3(BJ) relaxations of a neutral species, with its vibrations, and its single points in four functionals and with spin–orbit coupling, and its ions at that structure, its Hartree–Fock orbitals and its dipole in small fields, in PySCF (17 atoms): 1,534 s on 8 vCPUs (AMD EPYC).", "ωB97X-D3(BJ) single points of a neutral and its cation, with the neutral's Hartree–Fock orbitals and G0W0 levels, in PySCF (17 atoms): 138 s on 8 vCPUs (Intel Xeon)."]}